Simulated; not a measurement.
{"formula": "CoGa2O4", "space_group": "Imma", "property": "the gap and the moments in a hybrid functional", "method": {"name": "a hybrid functional, starting from the crystal as relaxed in r²SCAN+U (U = 2.3 eV on Co)", "program": "dft", "settings": {"hybrid": "PBE0"}, "run_in": "PBE0", "as_run": ["The DFT code calculated the crystal as relaxed in r²SCAN+U, with no atom moved and in its magnetic order, in PBE0, which has 25% exact exchange at every range, with the rest of exchange and correlation from PBE."], "in_general": "Bands and any moments are made self-consistent in the hybrid from the ground state's magnetic order, with atoms held and without spin–orbit coupling. The less a crystal screens, the more exact exchange it needs. In our tests against 125 nonmagnetic solids' measured gaps, HSE06 was mostly nearer where PBE0 gave under 5 eV, which averaged 0.5 too wide. PBE0 was nearer above. Beyond 6.5 eV both fell short. The DFT code gives the levels and the moments, and our own scripts find the band edges among them.", "caveats": ["The real crystal is a cubic spinel with somewhat over half its Co on octahedral sites, mixed with Ga, and the rest on tetrahedral ones. This is an ordered model with all of it on octahedral sites, in Imma, whose a and b axes lie at 45° to the cube's."]}, "notes": ["The DFT code calculated the crystal as relaxed in r²SCAN+U, with no atom moved and in its magnetic order, in PBE0, which has 25% exact exchange at every range, with the rest of exchange and correlation from PBE."], "structure": {"cell": {"a": 5.794, "b": 5.935, "c": 8.356}, "sites": [["Co", "4c", 0.25, 0.25, 0.25], ["Ga", "4a", 0, 0, 0], ["Ga", "4e", 0, 0.25, 0.6345], ["O", "8h", 0, 0.0043, 0.235], ["O", "8i", 0.2349, 0.25, 0.9978]], "relaxed_in": "r²SCAN+U (U = 2.3 eV on Co)", "starting_structure": "a calculated one from the Alexandria database"}, "values": {"band_gap_by_PBE0_in_eV": 3.35}, "notes_on_the_results": {"notes": ["Band gap (PBE0): 3.35 eV, direct. That is in the zone of the magnetic cell, which is twice as large as the crystal's primitive cell and folds its bands. r²SCAN+U's own gap is 1.70 eV, and direct.", "Moments in PBE0: Co 2.60 (2.59 before) μB, with a net moment of 0.00 μB per formula unit."]}, "run_times": {"this_calculation": ["PBE0 single point with band energies (28 atoms, 24 k-points, bands at 4 k-points, spin-polarised): 5.6 min on 16 vCPUs (AMD EPYC)."]}}